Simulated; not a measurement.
{"formula": "Ag2MgPdF6", "space_group": "C2/m", "property": "elastic stiffness", "method": {"name": "r²SCAN, from the stresses under strains of about 1% with the atoms relaxed, at 0 K", "program": "dft", "known_error": "In our tests of r²SCAN on semiconductors and insulators without moments, the bulk modulus was typically 6% from the measured one (167 crystals), and the shear modulus 4%, mostly too high (57)."}, "notes": ["The constants are the independent ones, in Voigt's notation, with x along a and y in the plane of a and b.", "The remaining notes are on the crystal's structure and ground state.", "r²SCAN puts Cu's and Ag's filled d levels too high, so such a compound's gap is typically 1 to 2 eV too narrow, and can close."], "caution": "Some of these results are doubtful; see the notes after them.", "structure": {"cell": {"a": 10.553, "b": 5.428, "c": 4.789, "beta": 106.04}, "sites": [["Ag", "4i", 0.282, 0, 0.7692], ["Mg", "2a", 0, 0, 0], ["Pd", "2d", 0, 0.5, 0.5], ["F", "4i", 0.1695, 0, 0.2862], ["F", "8j", 0.0799, 0.2562, 0.8008]], "relaxed_in": "r²SCAN", "starting_structure": "a calculated one from the Alexandria database"}, "values": {"bulk_modulus_GPa": null, "shear_modulus_GPa": null, "young_modulus_GPa": null, "poisson_ratio": null, "elastically_stable": false, "elastic_constants_GPa": {"C11": 82.5, "C12": 43.8, "C13": 49.2, "C22": 108, "C23": 79.4, "C33": 149, "C44": -0.9, "C55": 18.7, "C66": 9.3, "C15": 0.1, "C25": 8.3, "C35": 30.3, "C46": -2.9}, "density_g_per_cm3": 5.8}, "ground_state": {"method": "r²SCAN", "program": "dft", "energy_above_hull_meV_per_atom": 29, "magnetic_order": "none"}, "notes_on_the_results": {"notes": ["The crystal is mechanically unstable, and has no moduli: a strain in the proportions ε₄ = 1, ε₆ = 0.3 lowers its energy. That strain's stiffness is so near zero that a small error could reverse this."]}, "run_times": {"this_property": ["r²SCAN relaxation in a fixed cell for the elastic constants, 9 runs (10 atoms, 147 k-points): from 6 s (1 step) to 19 s (7 steps) on 16 vCPUs (AMD EPYC), summing to 1.8 min."]}}